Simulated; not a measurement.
{"formula": "Ta6MnRu", "space_group": "I4/mmm", "property": "Bader charges", "method": {"name": "r²SCAN, with Bader's analysis of the density", "program": "our DFT code", "known_error": "In our tests on over 100 crystals, our DFT code's and VASP's mean charges of an element differed by 0.01 e in the median, and by about 0.3 e at most, in perchlorates, where our DFT code's match a calculation with all the electrons."}, "notes": ["Sites are numbered by element in the order of the structure's list, and are given only where an element's atoms differ by 0.05 e or more.", "A Bader charge is not an oxidation state: in a salt it's usually smaller, and in an alloy it also counts how the atoms share the space.", "Our own script averages the atoms' charges, and gives any maximum of the density on a bond between two like atoms of a non-metal or metalloid to those atoms.", "Electrons between the atoms, as in an electride, count as an atom's unless the density has a maximum there.", "The values leave out spin–orbit coupling."], "values": {"mean_charges_e": {"Ta": 0.33, "Mn": -0.51, "Ru": -1.47}, "charges_of_unlike_sites_e": {"Ta1": 0.05, "Ta2": 0.47}, "mean_basin_volumes_Å3": {"Ta": 16.4, "Mn": 14.2, "Ru": 19.4}}, "structure": {"cell": {"a": 4.481, "c": 13.142}, "sites": [["Ta", "4e", 0, 0, 0.2492], ["Ta", "8g", 0, 0.5, 0.1179], ["Mn", "2a", 0, 0, 0], ["Ru", "2b", 0, 0, 0.5]], "relaxed_in": "r²SCAN", "starting_structure": "a calculated one from the Alexandria database"}, "ground_state": {"method": "r²SCAN", "program": "our DFT code", "energy_above_hull_meV_per_atom": 43, "magnetic_order": "none"}, "run_times": {"this_property": ["Our DFT code, r²SCAN single point with Bader charges (8 atoms, 800 k-points): 51 s on 4 vCPUs (AMD EPYC)."]}}